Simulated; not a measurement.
{"formula": "C2H4O2N2", "space_group": "P2_1/c", "property": "lattice thermal conductivity", "of": {"temperature_K": 300}, "method": {"name": "the phonons' Boltzmann equation with three-phonon, four-phonon and isotope scattering, and wave-like tunnelling between branches, on forces from r²SCAN+rVV10", "program": "The DFT code, phono3py 4.13 and FourPhonon 1.3, with our own scripts for the force constants", "known_error": "In our tests near 300 K, some in PBEsol, crystals that were too anharmonic for this method or had imaginary modes came out at 0.3 to 4 times the measured value."}, "notes": ["Wavevectors q are in the reciprocal axes of the conventional cell.", "The remaining notes are on the crystal's structure and ground state.", "In a crystal of molecules, the gap in r²SCAN+rVV10 was typically 35 to 45% narrower than by G₀W₀ in our tests."], "caution": "Some of these results are doubtful; see the notes after them.", "values": {"conductivity_W_per_m_K": null}, "structure": {"cell": {"a": 3.384, "b": 6.15, "c": 8.778, "beta": 110.59}, "sites": [["C", "4e", 0.1071, 0.2217, 0.1381], ["H", "4e", 0.0212, 0.6131, 0.8718], ["H", "4e", 0.2927, 0.6698, 0.5996], ["O", "4e", 0.3834, 0.1506, 0.2623], ["N", "4e", 0.0645, 0.6052, 0.4967]], "relaxed_in": "r²SCAN+rVV10", "starting_structure": "a measured one from the Crystallography Open Database"}, "ground_state": {"method": "r²SCAN+rVV10", "program": "dft", "energy_above_hull_meV_per_atom": 232, "magnetic_order": "none"}, "notes_on_the_results": {"notes": ["The conductivity isn't settled, since the calculation gives its phonons a mean width of 11.2% of their frequencies, which is too wide for the method, whose limit is 8%. That width may be the method's error, since the crystal has stiff bonds, with phonons up to 3137 cm⁻¹, and where such bonds swing, as in a molecular ion, this method can overstate four-phonon scattering. Without four-phonon scattering, whose calculated rates are unsure once they are so high, the mean width would be 2.3%. The fitted force constants give no imaginary phonon.", "Much of the heat would pass by tunnelling between modes, which this method overestimates in a crystal of weakly bound layers, chains or molecules. The solution itself came to 1.86 W/(m K), as a mean over directions. That and the figures below may be far off, and count as no values. In our tests, crystals that were too anharmonic mostly came out at 0.4 to 0.9 times their measured conductivities, but CuI at 4 times. The force constants were fitted to the forces in 70 randomly displaced supercells, with Born charges found by perturbation theory with r²SCAN.", "By direction, the solution came to 1.21 W/(m K) along a, 1.61 along b and 1.91 along c, and its principal values are 0.72, 1.61 and 3.25. The lowest lies 26° from a. Across weak bonds the value is the least sure: in three layered crystals, other random supercells moved it by 11 to 24%, and the ratio of the best direction to the worst by up to 37%. The middle principal value, 1.61, may be too high, since 40% of it is tunnelling between modes, which this method overestimates across weakly bound chains or molecules.", "The heat capacity is 1.94 MJ/(m³ K). In displacements as large as classical thermal motion's, the cubic forces are 14% of the harmonic ones. The strongest bonds set that figure, which says little of a loosely held atom. Over all the modes, most of which carry little heat, the phonons' widths are on average 11.2% of their frequencies, and would be 2.3% without four-phonon scattering. Four-phonon collisions make 33% of the scattering of those that carry the heat.", "Half of the heat is carried by phonons below 59 cm⁻¹, and nine tenths below 147, in a spectrum that reaches 3137 and whose widest gap runs from 1756 to 3011. Half is carried by free paths of over 6.4 nm, in modes that hold 1.5% of the heat capacity. Half is carried by phonons that are faster than 2.9 km/s, and half by those that live longer than 1.9 ps. These medians follow whichever modes still carry the heat, so more scattering can raise them. Those figures are of the mean over directions. In the worst one, half of the heat is carried by modes that hold 1.6% of the heat capacity, and the carriers' velocities have a median component that way of 1.3 km/s, and their lifetimes a median of 1.6 ps. In the best, those are 0.84%, 3.1 km/s and 2.0 ps.", "By frequency, in steps of 50 cm⁻¹ from zero, the shares of the heat are 34, 45, 11, 3, 2 and 1%, with 4% above 300. By branch, counted from the lowest at each wavevector, the first 6 carry 28, 25, 24, 3, 2 and 3%, and the other 54 together 15%.", "These are the 8 modes with the largest shares of the heat on this mesh of 385 wavevectors, each with its number of equivalent wavevectors, its frequency, speed and lifetime, and their joint share: branch 3 at q = (0, 0, 1/5), ×2, 55 cm⁻¹, 7.2 km/s, 5.4 ps, 4.7%; branch 3 at q = (1/11, 0, 0), ×2, 52 cm⁻¹, 6.8 km/s, 4.1 ps, 3.7%; branch 3 at q = (0, 1/7, 0), ×2, 35 cm⁻¹, 4.4 km/s, 9.3 ps, 2.9%; branch 1 at q = (1/11, 1/7, −1/5), ×4, 25 cm⁻¹, 3.8 km/s, 5.8 ps, 2.6%; branch 2 at q = (0, 1/7, 1/5), ×4, 34 cm⁻¹, 3.4 km/s, 7.0 ps, 2.4%; branch 2 at q = (1/11, 0, 0), ×2, 34 cm⁻¹, 4.1 km/s, 6.2 ps, 2.0%; branch 1 at q = (1/11, 0, −1/5), ×2, 12 cm⁻¹, 3.6 km/s, 7.7 ps, 1.9%; branch 3 at q = (1/11, 0, −2/5), ×2, 65 cm⁻¹, 6.6 km/s, 3.2 ps, 1.8%. The modes nearest Γ also stand for the longer waves that the mesh misses, so their shares, and those of the lowest frequencies, depend on the mesh. The four-phonon rates are sampled at random, so the lifetime and share of a mode that is scattered mostly that way can be far off.", "It would be 62% higher without four-phonon scattering, the same with one isotope of each element, and 1% lower by relaxation times, which treat every collision as resisting the flow. Tunnelling between modes gives 29% of it, or 0.55 W/(m K), which is left out of the shares of the heat above. Our own correction for the longest sound waves, which phono3py's mesh samples poorly, gives 10% of the conductivity. In grains of 100 nm, whose walls scatter every phonon, it is 1.71 W/(m K), or 92% as much. That includes 0.55 W/(m K) of tunnelling, which was calculated again with the walls' scattering added to the modes' widths. Of the heat in those grains, tunnelling aside, half is carried below 64 cm⁻¹ and nine tenths below 157, and the lowest three branches carry 74%. With tunnelling, the conductivity within such a grain is 1.12 W/(m K) along a, 1.51 along b and 1.74 along c. Tunnelling isn't calculated again for the mean values without four-phonon scattering and with one isotope of each element, but is held at 0.55 W/(m K).", "By the fitted force constants, the lowest optical mode at Γ is 82 cm⁻¹, moving the atoms mostly along a, with 74% of its kinetic energy on O and 23% on C; and the lowest mode of the waves that double the cell, at q = (0, 0, 1/2), is 45 cm⁻¹, moving the atoms mostly along a, with 46% of its kinetic energy on O, 25% on C and 24% on N. A mode can be low because its atoms are heavy, so these shares needn't show which atom is held most loosely.", "At 300 K its phonons are strongly damped. Heat then also shifts their frequencies, which is left out, and can change the value by a third or more. The widths and the four-phonon share may be too high, and the conductivity too low, since the crystal has stiff bonds, with phonons up to 3137 cm⁻¹, and where such bonds swing, as in a molecular ion, this method can overstate four-phonon scattering. Hydrogen's zero-point motion is large, and its effect on the force constants is left out. In our test, r²SCAN gave LiH 1.5 times its measured conductivity, and NaH 3 times a pressed pellet's.", "A separate calculation of its harmonic spectrum, by frozen waves, found no imaginary mode at its own wavevectors.", "The remaining notes are on the crystal's structure and ground state.", "Learned potentials relaxed some other structures of this formula and put them higher, and DFT didn't calculate them, so one may still be lower."]}, "run_times": {"this_property": ["Drawing of randomly displaced supercells: 3 s on 4 vCPUs (AMD EPYC).", "r²SCAN+rVV10 single point, 74 runs: from 4 s (60 atoms, 2×2×2 k-mesh) to 21 s (80 atoms, 4 k-points) on 16 vCPUs, summing to 11 min.", "r²SCAN DFPT permittivity and Born charges with their ground state (20 atoms, 60 k-points, further k-points of its own for the field's response): 8 s on 16 vCPUs (Intel Xeon).", "phono3py and FourPhonon, phonon Boltzmann transport with three-phonon scattering and randomly sampled four-phonon processes, after a fit of force constants to given forces (20 atoms, 385 three-phonon q-points): 5.9 min on 16 vCPUs (Intel Xeon).", "Together these used 4.6 vCPU-hours."]}}